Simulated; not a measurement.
{"formula": "RuPO4", "space_group": "Cmcm", "property": "altermagnetism and spin splitting", "method": {"name": "r²SCAN", "program": "dft", "known_error": "Its classing of a given order agreed with a second analysis for all 137 antiferromagnets in our tests, and r²SCAN overstated the largest splitting by 40% in the one metal that we set against photoemission (Yang et al., arXiv:2405.12575)."}, "notes": ["These values belong to the calculated collinear order, which may well not be the real one, and another order would have others.", "A mean splitting is over a k-mesh with points where symmetry allows no splitting, which in our tests made it typically 5% too low, and can hide most of a small one.", "The remaining notes are on the crystal's structure and ground state.", "r²SCAN can choose the wrong magnetic order, or give one to a crystal that really has none."], "caution": "Some of these results are doubtful; see the notes after them.", "values": {"is_altermagnet": true, "largest_spin_moment_within_a_sphere_μB": 0.6, "wave_type": "d", "mean_splitting_in_the_top_1_eV_of_filled_states_eV": 0.009, "mean_splitting_in_the_bottom_1_eV_of_empty_states_eV": 0.023, "largest_splitting_in_those_filled_states_eV": 0.05, "is_clearly_below_other_sorts_of_order": false, "best_other_order_less_best_altermagnet_meV_per_magnetic_atom": 0.8}, "structure": {"cell": {"a": 5.21, "b": 7.843, "c": 6.415}, "sites": [["Ru", "4a", 0, 0, 0], ["P", "4c", 0, 0.3515, 0.25], ["O", "8f", 0, 0.2519, 0.0478], ["O", "8g", 0.2462, 0.4685, 0.25]], "relaxed_in": "r²SCAN", "starting_structure": "a calculated one from the Alexandria database"}, "ground_state": {"method": "r²SCAN", "program": "dft", "energy_above_hull_meV_per_atom": 35, "magnetic_order": "antiferromagnetic"}, "notes_on_the_results": {"notes": ["In the calculated order, spins are opposed in all of the Ru–Ru pairs at 3.21 Å. The real crystal's pattern can be another.", "It is an altermagnet, of d-wave type. No translation or inversion takes one spin's atoms to the other's, but a twofold rotation does. So the two spins' bands are split, with a sign that changes across two surfaces through Γ. Of the orders that were searched, the best that isn't an altermagnet lies within 1 meV per Ru of it, which is too close to rank. That compares the best order of each sort on the structure and k-points of the search's rougher runs, and so leaves out what each gains by relaxing. An order that alternates from cell to cell is no altermagnet. For each of the 5 distinct ways to double the cell, the one that is most like this order was also run, with no atom moved from this order's own relaxed structure. The lowest of those, which alternates across the (110) planes, lies within 1 meV per Ru of it, which is too close to rank. The energy that is given for the best other order counts the lowest of the doubled cells too.", "The splittings leave out spin–orbit coupling, and are between each band and the same band of the other spin at its k-point. The largest splitting found in the top 1 eV of the filled states is 0.050 eV, between −0.67 and −0.62 eV from the valence top, at a point near k = (0, 0.5, 0.29). Bands are paired in order of energy, which understates a splitting where they cross. Here k is in the reciprocal axes of the conventional cell.", "The remaining notes are on the crystal's structure and ground state.", "Without a U, the gap in r²SCAN of a compound with moments on an open d shell can be several times too narrow.", "The ground state leaves out spin–orbit coupling, which is strong on Ru, and can change or remove the moments, and with them the order and any gap."]}, "run_times": {"this_property": ["r²SCAN single point, 6 runs (spin-polarised): from 8 s (12 atoms, 192 k-points) to 18 s (24 atoms, 96 k-points) on 16 vCPUs (AMD EPYC), summing to 80 s."]}}